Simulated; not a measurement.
{"formula": "CaCo3Si4O12", "space_group": "P1", "property": "magnetic ordering temperature, exchange couplings and magnons", "method": {"name": "r²SCAN+U (U = 2.3 eV on Co) fit to collinear orders' energies, with a classical Monte Carlo", "program": "The DFT code and UppASD 6.0.2", "known_error": "On oxides and fluorides with a U it was mostly too low, and came within a quarter of the measured ordering temperature for 7 of 9 in our first test but only 1 of 11 in a second, where it gave 0.1 to 2 times the measured one, and it was far too high for a ferromagnetic iodide."}, "notes": ["The couplings are from the energies of collinear orders, with the relaxed crystal held. 47 runs were made, in cells of up to 80 atoms. The k-meshes have 16 to 24 points.", "The magnons are from linear spin-wave theory without anisotropy.", "The Curie–Weiss temperature is much rougher than an ordering temperature, and can have the wrong sign where couplings compete.", "A coupling's neighbours are the number of such pairs that an atom of its first site has, on average.", "With the same couplings, quantum spins S would have mean-field and Curie–Weiss temperatures (S + 1)/S times as large as these classical ones.", "With a U the couplings and magnons may still be too strong. Classical spins order too low, which can hide that in the temperature.", "An element's sites are numbered as they come in the structure.", "The remaining notes are on the crystal's structure and ground state.", "In our tests on oxides, the gap in r²SCAN with a U missed measured ones by 0.5 eV on average, and was about as often too wide as too narrow.", "r²SCAN+U can choose the wrong magnetic order, or give one to a crystal that really has none.", "With a U, an order of the d orbitals can distort a crystal far more than it really does."], "caution": "Some of these results are doubtful; see the notes after them.", "structure": {"cell": {"a": 5.25, "b": 6.622, "c": 6.626, "alpha": 84.98, "beta": 77.43, "gamma": 77.66}, "sites": [["Ca", "1a", 0, 0, 0], ["Co", "1a", 0.0003, 0.3896, 0.613], ["Co", "1a", 0.5005, 0.1999, 0.8007], ["Co", "1a", 0.5005, 0.5564, 0.4469], ["Si", "1a", 0.4908, 0.1022, 0.3194], ["Si", "1a", 0.5091, 0.6815, 0.8997], ["Si", "1a", 0.9992, 0.9152, 0.4958], ["Si", "1a", 0.9997, 0.5038, 0.0862], ["O", "1a", 0.098, 0.3284, 0.9168], ["O", "1a", 0.1155, 0.6793, 0.5638], ["O", "1a", 0.2419, 0.6339, 0.0719], ["O", "1a", 0.2473, 0.9815, 0.3193], ["O", "1a", 0.3978, 0.2694, 0.4991], ["O", "1a", 0.4207, 0.9098, 0.8092], ["O", "1a", 0.5802, 0.1924, 0.0907], ["O", "1a", 0.6023, 0.5031, 0.7309], ["O", "1a", 0.753, 0.6807, 0.0194], ["O", "1a", 0.7572, 0.9293, 0.3664], ["O", "1a", 0.8823, 0.4352, 0.3214], ["O", "1a", 0.9028, 0.0836, 0.6718]], "relaxed_in": "r²SCAN+U (U = 2.3 eV on Co)", "starting_structure": "a calculated one from the Materials Project"}, "values": {"neel_temperature_K": 17, "mean_field_temperature_K": 31, "curie_weiss_temperature_K": 19, "model_keeps_the_order": true, "magnon_bandwidth_meV": 9.1, "fastest_magnon_speed_km_per_s": 0.73, "slowest_magnon_speed_km_per_s": 0.59, "mean_spins_with_what_they_induce_μB": {"Co1": 3.0, "Co2": 3.0, "Co3": 3.0}, "chief_couplings": [{"pair": "Co1–Co3", "distance_Å": 3.02, "neighbours": 1, "spins": "parallel", "J_meV": 2.38}, {"pair": "Co1–Co3", "distance_Å": 3.02, "neighbours": 1, "spins": "parallel", "J_meV": 2.21}, {"pair": "Co1–Co3", "distance_Å": 5.67, "neighbours": 1, "spins": "opposed", "J_meV": -0.33}, {"pair": "Co1–Co3", "distance_Å": 5.67, "neighbours": 1, "spins": "opposed", "J_meV": -0.26}, {"pair": "Co1–Co2", "distance_Å": 3.12, "neighbours": 1, "spins": "parallel", "J_meV": 2.43}, {"pair": "Co1–Co2", "distance_Å": 3.12, "neighbours": 1, "spins": "parallel", "J_meV": 1.06}, {"pair": "Co1–Co2", "distance_Å": 5.57, "neighbours": 1, "spins": "opposed", "J_meV": -0.46}, {"pair": "Co1–Co2", "distance_Å": 5.57, "neighbours": 1, "spins": "opposed", "J_meV": -0.39}, {"pair": "Co2–Co3", "distance_Å": 3.18, "neighbours": 1, "spins": "parallel", "J_meV": 1.61}, {"pair": "Co2–Co3", "distance_Å": 5.04, "neighbours": 1, "spins": "opposed", "J_meV": -0.06}, {"pair": "Co2–Co3", "distance_Å": 5.07, "neighbours": 1, "spins": "opposed", "J_meV": -0.04}, {"pair": "Co2–Co3", "distance_Å": 5.77, "neighbours": 1, "spins": "parallel", "J_meV": -0.03}, {"pair": "Co2–Co3", "distance_Å": 6.13, "neighbours": 1, "spins": "parallel", "J_meV": -0.19}, {"pair": "Co3–Co3", "distance_Å": 5.25, "neighbours": 2, "spins": "parallel", "J_meV": 0.11}, {"pair": "Co1–Co1", "distance_Å": 6.62, "neighbours": 2, "spins": "opposed", "J_meV": -0.06}, {"pair": "Co1–Co1", "distance_Å": 6.62, "neighbours": 2, "spins": "opposed", "J_meV": -0.03}, {"pair": "Co2–Co2", "distance_Å": 6.62, "neighbours": 2, "spins": "opposed", "J_meV": -0.27}, {"pair": "Co2–Co2", "distance_Å": 6.62, "neighbours": 2, "spins": "opposed", "J_meV": -0.26}]}, "ground_state": {"method": "r²SCAN+U", "program": "dft", "energy_above_hull_meV_per_atom": 14, "magnetic_order": "antiferromagnetic"}, "notes_on_the_results": {"notes": ["They are fitted to E = −Σ J e·e over pairs of unit vectors, so a positive J favours parallel spins. There are 28 couplings, out to 6.9 Å, which take in those of longer bonds. Of the couplings, 10 are too small to tell from none, and taken as none. The fit has no separate term for one bond within that reach, at 6.14 Å, so its coupling is either missing or taken in by others. The fit misses the energies by 0.01 meV per spin, where those energies span 6.3 meV per spin.", "All of one atom's couplings add up to: Co1 +9.69, Co2 +6.89, Co3 +6.89 meV. In such a sum each counts as positive where it favours this order. In the model, parallel spins lie 1.4 meV per spin above this order, with the structure held.", "In the model this order is stable against every small turn, so no spiral, canting or other order lies lower.", "The remaining notes are on the crystal's structure and ground state.", "The crystal's structure is within 0.1 Å of space group C2.", "The crystal's relaxation began in space group C2 with 20 atoms in the primitive cell, and didn't keep that symmetry."]}, "run_times": {"this_property": ["r²SCAN+U single point, 47 runs (spin-polarised): from 21 s (40 atoms, 24 k-points) to 2.8 min (80 atoms, 18 k-points) on 16 vCPUs, summing to 53 min.", "UppASD, classical Heisenberg Monte Carlo temperature scan with the model's ground state and spin waves (6 spins and 36 couplings per cell, supercells of some thousands of spins): 16 s on 16 vCPUs (Intel Xeon).", "Together these used 14 vCPU-hours."]}}